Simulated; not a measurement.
{"formula": "AgAuSn", "space_group": "R-3m", "property": "electric field gradients and quadrupole couplings", "method": {"name": "r²SCAN", "program": "dft", "known_error": "These runs use's own PAW data, which differ from the ground state's."}, "notes": ["The gradients are for atoms at rest. Vzz is the tensor's principal value of largest size. A coupling is the size of eQVzz/h, for the isotope's tabulated quadrupole moment Q (Stone, IAEA, INDC(NDS)-0833, 2021). A site's number counts its element's sites in the structure's order.", "Spin–orbit coupling is left out, which can move the gradients at and beside Au and Sn. In our tests it moved some heavy elements' by next to nothing, and Bi's in Bi₂Se₃ by over half."], "caution": "Some of these results are doubtful; see the notes after them.", "values": {"sites": {"Ag1": {"Vzz_1e21_V_per_m2": -11.1, "asymmetry": 0.0}, "Ag2": {"Vzz_1e21_V_per_m2": 10.1, "asymmetry": 0.0}, "Au": {"Vzz_1e21_V_per_m2": -2.35, "asymmetry": 0.0, "Vzz_axis": "along c (along its bonds to Ag and Sn)", "isotope": "197Au", "quadrupole_coupling_size_MHz": 31.1, "highest_NQR_line_MHz": 15.5}, "Sn": {"Vzz_1e21_V_per_m2": null}}}, "structure": {"cell": {"a": 4.573, "c": 21.606}, "sites": [["Ag", "3a", 0, 0, 0], ["Ag", "3b", 0, 0, 0.5], ["Au", "6c", 0, 0, 0.1256], ["Sn", "6c", 0, 0, 0.2617]], "relaxed_in": "r²SCAN", "starting_structure": "a calculated one from the Alexandria database"}, "ground_state": {"method": "r²SCAN", "program": "dft", "energy_above_hull_meV_per_atom": 75, "magnetic_order": "none"}, "notes_on_the_results": {"notes": ["In 10²¹ V/m², Vzz comes out as −0.5 (asymmetry 0.00) at Sn. That isn't given as a value, since it changes much with the k-points.", "By Löwdin's projections in the DFT code, Au's d orbitals hold 9.68 electrons, and dxy + dx²−y² − (dxz + dyz)/2 − dz² is +0.03, with z along the axis of Vzz. These counts move charge from anions to cations, so they compare only between sites with like neighbours, and to about 0.03 electron. A positive imbalance makes Vzz more positive, but uneven p orbitals, which aren't counted, often outweigh it.", "The gradient at Au is less sure than the known error says. Those of linear gold(I) were 11 to 38% too small, and those of square-planar gold(III) up to 1.9 mm/s off, most of all where the measured one is near zero.", "At Ag1 and Ag2, a coarser mesh of k-points may change the gradient by up to a quarter, or by 0.04 × 10²¹ V/m² where it is small."]}, "run_times": {"this_property": ["r²SCAN single point with electric field gradients (6 atoms, 2,916 k-points): 58 s on 4 vCPUs (Intel Xeon).", "r²SCAN single point with electric field gradients on a coarser k-mesh as a check (6 atoms, 1,372 k-points): 45 s on 4 vCPUs (Intel Xeon).", "r²SCAN single point (6 atoms, 864 k-points): 31 s on 4 vCPUs (Intel Xeon).", "Together these used 8.9 vCPU-minutes."]}}